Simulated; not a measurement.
{"formula": "Ca2RhIr3Sb4", "space_group": "P-4m2", "property": "Mössbauer parameters", "of": {"nucleus": "193Ir"}, "method": {"name": "r²SCAN", "program": "dft", "known_error": "These runs use the DFT code's usual PAW data, as the ground state did."}, "notes": ["The hyperfine field rests on the calculated magnetic order, leaves out its orbital and dipolar parts, which can be as large, and isn't given as a value. It has hardly been tested at this nucleus, and may be several times off.", "Spin–orbit coupling is left out, which can move the gradients at and beside Ir and Sb. In our tests it moved some heavy elements' by next to nothing, and Bi's in Bi₂Se₃ by over half.", "The gradients are those of the magnetic state, whose order, uneven filling of the orbitals or slight distortion can give a site a gradient or an asymmetry that the structure's symmetry forbids."], "caution": "The crystal's structure or ground state is in some doubt; see the notes after the results.", "structure": {"cell": {"a": 4.489, "c": 10.615}, "sites": [["Ca", "2g", 0, 0.5, 0.2459], ["Rh", "1a", 0, 0, 0], ["Ir", "1b", 0.5, 0.5, 0], ["Ir", "2g", 0, 0.5, 0.6258], ["Sb", "1c", 0.5, 0.5, 0.5], ["Sb", "1d", 0, 0, 0.5], ["Sb", "2g", 0, 0.5, 0.8686]], "relaxed_in": "r²SCAN", "starting_structure": "a calculated one from the Alexandria database"}, "values": {"sites": {"Ir1": {"isomer_shift_mm_per_s": -0.92, "quadrupole_splitting_mm_per_s": -0.82, "Vzz_1e21_V_per_m2": -5.33, "asymmetry": 0, "Vzz_axis": "along c", "contact_hyperfine_field_T": null}, "Ir2": {"isomer_shift_mm_per_s": 0.1, "quadrupole_splitting_mm_per_s": -1.35, "Vzz_1e21_V_per_m2": -8.72, "asymmetry": 0.03, "Vzz_axis": "along c (towards a neighbouring Sb)", "contact_hyperfine_field_T": null}}, "mean_isomer_shift_mm_per_s": -0.24}, "ground_state": {"method": "r²SCAN", "program": "dft", "energy_above_hull_meV_per_atom": 60, "magnetic_order": "ferromagnetic", "kind_of_order_is_decided_in_this_method": false}, "notes_on_the_results": {"notes": ["The parameters are for atoms at rest. Velocities are for the γ ray of 73 keV. The splitting has the sign of eQVzz, for the ground level's tabulated quadrupole moment Q of +751 mb (Stone, IAEA, INDC(NDS)-0833, 2021). A site's number counts its element's sites in the structure's order.", "At Ir1 the calculation gives a contact hyperfine field of +40.1 T, counted as positive along the crystal's net spin moment.", "At Ir2 the calculation gives a contact hyperfine field of −1.6 T, counted as positive along the crystal's net spin moment.", "By Löwdin's projections in the DFT code, Ir1's d orbitals hold 8.25 electrons, and dxy + dx²−y² − (dxz + dyz)/2 − dz² is −0.19, with z along the axis of Vzz; Ir2's d orbitals hold 8.30 electrons, and dxy + dx²−y² − (dxz + dyz)/2 − dz² is −0.14, with z along the axis of Vzz. These counts move charge from anions to cations, so they compare only between sites with like neighbours, and to about 0.03 electron. A positive imbalance makes Vzz more positive, but uneven p orbitals, which aren't counted, often outweigh it.", "The isomer shift is against Ir metal, from the density at the nucleus by a straight line that is fitted to the measured shifts of 7 sites. So few sites make the known error itself unsure, and five of them are complex ions, which we calculated in salts of our own choice.", "The remaining notes are on the crystal's structure and ground state.", "The magnetic order is undecided, since the lowest states are too close to rank with confidence. DFT often gives a metal weak moments that the real one lacks, so this one's may not be real."]}, "run_times": {"this_property": ["r²SCAN single point with electric field gradients (10 atoms, 1,960 k-points, spin-polarised): 1.7 min on 16 vCPUs (Intel Xeon).", "r²SCAN single point with electric field gradients on a coarser k-mesh as a check (10 atoms, 864 k-points, spin-polarised): 4.8 min on 4 vCPUs (Intel Xeon).", "r²SCAN single point (10 atoms, 512 k-points, spin-polarised): 54 s on 16 vCPUs (AMD EPYC).", "Together these used 61 vCPU-minutes."]}}